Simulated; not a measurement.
{"formula": "(H3O)Cl·5H2O", "space_group": "Pbcm", "property": "refractive index and optical absorption", "method": {"name": "r²SCAN+rVV10 by independent particles, moved to HSE06's gap, without excitons, local fields, phonons or spin–orbit coupling", "program": "dft", "known_error": "In our tests on three crystals of molecules or rare-gas atoms the refractive index was 6 to 9% too high, partly because their relaxed cells are denser than the measured ones."}, "notes": ["The onsets rest on HSE06's gap, which is too narrow in such crystals, and leave out excitons, which lower a real edge and so take back much of that error, or reverse it. In our two tests, that gap lay 0.3 and 0.4 eV above the measured edge of absorption.", "The remaining notes are on the crystal's structure and ground state.", "In a crystal of molecules, the gap in r²SCAN+rVV10 was typically 35 to 45% narrower than by G₀W₀ in our tests."], "structure": {"cell": {"a": 6.017, "b": 6.244, "c": 18.013}, "sites": [["O", "4d", 0.0779, 0.0684, 0.25], ["O", "4d", 0.4087, 0.3185, 0.25], ["O", "8e", 0.136, 0.6314, 0.6143], ["O", "8e", 0.4148, 0.5321, 0.1319], ["H", "4d", 0.2741, 0.2153, 0.25], ["H", "8e", 0.0161, 0.6707, 0.5802], ["H", "8e", 0.0845, 0.5241, 0.7062], ["H", "8e", 0.2176, 0.5203, 0.5878], ["H", "8e", 0.312, 0.6547, 0.1281], ["H", "8e", 0.3803, 0.0577, 0.5891], ["H", "8e", 0.4044, 0.0881, 0.7025], ["Cl", "4c", 0.2421, 0.25, 0]], "relaxed_in": "r²SCAN+rVV10", "starting_structure": "a calculated one from the Materials Project"}, "values": {"refractive_index_at_long_wavelengths": 1.49, "electronic_permittivity": 2.21, "refractive_index_at_589_nm": 1.5, "refractive_index_at_589_nm_by_polarisation": {"along a": 1.48, "along b": 1.5, "along c": 1.52}, "birefringence_at_long_wavelengths": 0.046, "birefringence_at_589_nm": 0.048, "abbe_number": 67, "onset_of_direct_absorption_at_1_per_μm_eV": 6.87, "onset_above_band_gap_eV": 0.09, "onset_of_direct_absorption_at_10_per_μm_eV": 7.76, "direct_absorption_at_589_nm_per_μm": 0, "efficiency_of_an_ideal_solar_cell_0.5_μm_thick_by_direct_absorption_percent": 0.0}, "ground_state": {"method": "r²SCAN+rVV10", "program": "dft", "energy_above_hull_meV_per_atom": 2, "magnetic_order": "none"}, "notes_on_the_results": {"notes": ["Every transition is moved up by 1.02 eV, which makes the least direct gap 6.83 eV, as in HSE06. The band gap in HSE06 is 6.78 eV, and without phonons nothing is absorbed between the two.", "The transition across r²SCAN+rVV10's least direct gap, at Γ, is allowed: its Kane energy 2|p|²/m is 2.53 eV, as a mean over polarisations (3.6 along a, 3.8 along b and 0.13 along c). That is summed over the 4 transitions within about 0.03 eV of the lowest.", "Some polarisation reaches 1 per μm at 6.86 eV, and at 7.19 eV all of them do, a spread of 0.33 eV. By axis, it is first reached at 6.86 eV along a, 6.86 eV along b and 7.19 eV along c.", "Up to 14 eV, the mean ε₂, smoothed by 0.1 eV, has peaks of 2.4 at 11.2 eV and 2.2 at 12.2 eV."]}, "run_times": {"this_property": ["HSE06 single point with band energies (80 atoms, 9 k-points, bands at 8 k-points): 40 s on 16 vCPUs (Intel Xeon).", "r²SCAN+rVV10 single point with independent-particle optics (80 atoms, 32 k-points, 16-point k-mesh for the optics, 298 bands, k·p interpolation between the k-points): 93 s on 16 vCPUs (Intel Xeon).", "r²SCAN+rVV10 single point with independent-particle optics (80 atoms, 32 k-points, 1 k-point for the optics, 131 empty bands): 35 s on 16 vCPUs (Intel Xeon).", "Together these used 45 vCPU-minutes."]}}